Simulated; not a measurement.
{"film": "amorphous InGaZnO₄", "defect": "two H in an oxygen vacancy", "method": "Plane-wave PAW DFT in VASP 6.6.1, with the potentials In_d, Ga_d_GW, Zn, O and H, at 450 eV, in a periodic amorphous cell of about 72 metal atoms, made self-consistent at the one k-point (¼, ¼, ¼). Each run begins with a rough one in PBEsol, which in a charged cell gives a BRMIX warning, as it starts from neutral atoms. Every run is a single point at a structure that r²SCAN relaxed in our DFT code, in a cell that a learned potential had quenched. A defect's structure is a minimum from a search about one site. It needn't be the lowest there, nor its charge the stable one. The cell has one defect for about 100 O, and a uniform background cancels any charge. Its O are matched to the perfect film's by the least movement, which also names any vacant site, and a distance from the defect is from the nearest of that site and its H. r²SCAN and LAK are meta-GGAs, and HSE06 is a screened hybrid. A shift is a core electron's binding energy, as XPS sees it, less its element's mean in the perfect cell. An initial-state shift has no hole, and is that of the depth of r²SCAN's 1s level, for the metals too. A shift with the hole comes from the cost in total energy of taking an electron from one atom's O 1s, In 3d, Ga 2p or Zn 2p shell and out of the cell, while the valence electrons relax, without spin, and the atoms and the other core electrons are held. That cost less the 1s level's depth is set against its mean over eight O, or two atoms of that metal, drawn at random from the perfect cell, and the difference is added to the initial-state shift. A defect's cell is aligned with the perfect one on the levels of the half of the atoms that lie furthest from the defect. The atoms described are any hydroxyl's O, the nearest metal to any H on metal and, where electrons are trapped, the nearby metal or pair of metals whose spheres gain most s electrons in r²SCAN. Beside an H, those must also match the metals that hold the electrons in our DFT code. If that leaves no O or no metal, the most changed one is added, which is that within 4 Å whose 1s level the defect moves most, up or down. In, Ga and Zn count as bonded to O within 2.65, 2.35 and 2.5 Å, and to H within 2.45, 2.2 and 2.25, and H to O within 1.3.", "film's_making": "The film is modelled by 8 cubic, periodic and stoichiometric cells of 168 atoms, with no surface and no hydrogen of their own. A learned potential cooled each from a melt, at 10 K/ps from 1,900 to 700 K, at no pressure. r²SCAN relaxed the cells to zero pressure, though a cube keeps a shear stress of about 1 GPa, and aged them: it put a vacancy (neutral, and +2) or a proton at each O, or a hydride beside each metal atom, relaxed, undid that and relaxed again, and kept any form that was over 0.04 eV lower with no O–O or metal–metal bond. A wider search can still find lower ones. A sputtered or ALD film isn't made so, and its structure may differ.", "known_errors": "An initial-state shift can have the wrong sign beside a defect: in our first 450 or so defects, r²SCAN's hole added 0.4 to 1.0 eV at a hydroxyl, and took 0.3 to 1.0 eV from a metal with trapped electrons, 0.2 ± 0.1 from a hydride's metal and 0.1 ± 0.2 from an O beside a vacancy. Beside a charged defect that was alone, with no free carriers, the shifts would be roughly 0.2 eV higher for each positive charge and lower for each negative one, which can be 100% of them, and that isn't added. The few drawn atoms leave the zero of the shifts with a hole unsure by about 0.04 eV, or 8% of a shift of 0.5 eV. In five defects' cells, a cutoff of 600 eV or four k-points moved r²SCAN's shifts by at most 0.01 eV, or 2% of their mean size. Between gases, such shifts were within about 5% of those of PySCF with all electrons, though each metal had only two or three gases. No larger cell was tried, and no second code has repeated a film.", "lab_check": "Against hydroxyls' measured O 1s shifts in eight crystalline hydroxides and oxyhydroxides, r²SCAN's were 14% (0.16 eV) off on average, mostly too small, which passes our bar of 25%. LAK's and HSE06's were 12% off. In amorphous InGaZnO₄, ZnGa₂O₄ and ZnAl₂O₄, seven separations of O 1s from a metal's line, less the same in that metal's own oxide, were 92% (0.23 eV) off in r²SCAN, which misses that bar, though the sources themselves scatter by 0.1 to 0.3 eV. The shifts of metal–metal bonds in GaSe and InSe had the right sign and were 33% too small, but are too few for a test. No shift at a vacancy or a hydride was checked.", "series": "XPS shifts: pairs of H in oxygen vacancies in amorphous InGaZnO₄", "cell": {"name": "cell 3, site 151", "atoms_with_no_defect": "In24 Ga24 Zn24 O96", "side_Å": 12.92, "film's_density_g/cm³": 5.84}, "charge": "+2", "hydrogen_is": "one H on metal and a hydroxyl", "metals_about_the_vacant_site_in_the_perfect_film": "In3Zn", "atoms_within_4_Å_of_the_defect_or_described_below,_by_their_numbers_in_this_cell,_xyz_in_Å": "the vacant site: 0.18 -0.38 -0.29; H 167: 0.00 0.00 0.00; H 168: 0.44 -0.66 3.41; O 86: 0.39 -0.95 2.47; Zn 48: -1.16 -0.56 1.23; In 9: -0.71 0.50 -1.62; O 92: 0.97 -0.64 5.28; In 8: 1.99 0.02 1.19; O 162: 0.18 -1.21 -2.47; In 1: 1.63 -2.26 -1.41; In 20: 1.25 -3.05 2.61; O 96: -1.61 1.31 1.69; O 116: 2.68 0.62 -0.75; O 80: -1.94 -2.04 0.33; O 136: 2.22 -2.03 0.61; O 156: 2.69 -2.31 3.84; Zn 58: -0.83 -0.45 5.95; O 112: 1.41 2.00 1.75; O 148: 0.66 1.69 -2.55; O 122: -2.04 -1.70 5.16; O 144: 0.12 -3.64 4.55; O 124: -1.88 2.32 -1.24; O 114: -1.67 1.12 5.11; Ga 38: -0.28 2.66 1.87; Ga 40: 2.05 0.68 5.98; In 21: 1.74 -2.51 5.91; Zn 51: -2.54 0.98 3.43; Ga 45: -1.10 -3.65 -0.02; Ga 27: 2.29 2.07 -1.81; O 101: 0.18 -3.80 -1.38; O 131: -2.62 0.32 -2.64; O 129: 3.65 0.86 2.03; Ga 46: -0.62 2.58 5.19; O 90: -0.22 -3.97 1.54; Ga 32: -1.70 -3.50 4.91; O 82: -0.22 3.90 0.56; O 113: 0.92 2.17 6.15", "about_this_form": ["The film doesn't go back once this defect is undone, so its changes include a lasting rearrangement."], "atoms": [{"line": "O 1s of atom 86", "is": "a hydroxyl's O", "neighbours_(and_how_many_O_each_metal_has)": "Zn at 2.03 Å (3 O), In at 2.26 Å (5 O), In at 2.27 Å (6 O); H at 0.987 Å", "from_the_defect_Å": 0.99, "in_the_perfect_film": "Zn at 1.95 Å (4 O), Zn at 1.97 Å (4 O), In at 2.17 Å (6 O), In at 2.24 Å (6 O)", "moved_from_there_Å": 0.08, "initial-state_shift_in_r²SCAN_eV": 1.42, "of_which_the_change_from_the_perfect_film_eV": 1.13, "shift_with_the_hole_eV": {"r²SCAN": 1.92, "LAK": 2.04, "HSE06": 1.97}}, {"line": "Zn 2p of atom 48", "is": "the nearest metal to an H on metal", "neighbours": "O at 1.90, 1.97 and 2.03 Å; H at 1.78 Å; nearest metal Zn at 3.01 Å", "from_the_defect_Å": 1.78, "in_the_perfect_film": "O at 1.92, 1.97, 1.97 and 2.07 Å; nearest metal In at 3.05 Å", "moved_from_there_Å": 0.1, "initial-state_shift_in_r²SCAN_eV": 1.47, "of_which_the_change_from_the_perfect_film_eV": 1.01, "shift_with_the_hole_eV": {"r²SCAN": 1.3, "LAK": 1.32, "HSE06": 1.38}}], "other_atoms_within_4_Å": {"columns": "the atom (and its neighbours), its distance from the defect in Å, its initial-state shift in r²SCAN, and the change in that from the perfect film, in eV", "rows": ["In 9 (4 O and 1 H, was 5 O) 1.82 0.58 0.45", "O 92 (InGaZn) 1.95 0.13 0.35", "In 8 (5 O and 1 H, was 6 O) 2.32 0.34 0.48", "O 162 (In2Ga) 2.33 -0.01 0.36", "In 1 (5 O) 2.63 0.59 0.17", "In 20 (6 O) 2.65 0.23 0.18", "O 96 (GaZn3) 2.67 0.98 -0.02", "O 116 (InGaZn) 2.73 0.07 0.14", "O 80 (GaZn2) 2.77 0.60 0.23", "O 136 (In3Zn) 2.77 0.55 0.43", "O 156 (In2Ga) 2.82 0.00 0.15", "Zn 58 (4 O) 2.85 -0.25 -0.15", "O 112 (InGa2) 3.01 0.16 -0.01", "O 148 (In2Ga) 3.10 -0.29 0.10", "O 122 (InGaZn, was InGaZn2) 3.21 -0.31 -0.35", "O 144 (In2GaZn) 3.22 0.17 0.10", "O 124 (InGa2) 3.23 0.07 0.03", "O 114 (GaZn2, was InGaZn2) 3.24 0.21 -0.27", "Ga 38 (4 O) 3.26 0.28 -0.10", "Ga 40 (4 O) 3.32 0.01 0.20", "In 21 (6 O) 3.37 -0.41 0.10", "Zn 51 (4 O) 3.40 0.11 -0.09", "Ga 45 (4 O) 3.52 0.04 0.10", "Ga 27 (4 O) 3.57 -0.47 -0.05", "O 101 (In2Ga) 3.59 -0.12 -0.02", "O 131 (In2Ga2) 3.71 0.66 0.05", "O 129 (In2Ga) 3.80 -0.38 -0.05", "Ga 46 (4 O) 3.84 0.26 -0.21", "O 90 (InGa2) 3.86 -0.02 0.11", "Ga 32 (4 O) 3.86 -0.17 -0.07", "O 82 (Ga2Zn) 3.94 -0.10 -0.06", "O 113 (InGa2) 3.96 0.58 0.16"]}, "initial-state_shifts_in_r²SCAN_of_the_cell's_94_O_other_than_a_hydroxyl's": {"mean_change_from_the_perfect_film_of_the_19_within_4_Å_eV": 0.08, "greatest_eV": {"here": 0.98, "at_the_same_sites_in_the_perfect_film": 1.0}, "number_over_+0.8_eV": {"here": 3, "at_the_same_sites_in_the_perfect_film": 2}}, "rough_addition_to_the_shifts_beside_the_defect_if_it_were_alone,_with_no_background_or_free_carriers,_as_a_point_charge_in_the_film's_calculated_static_permittivity_eV": 0.4, "mean_seconds_for_one_hole_on_16_vCPUs,_with_the_last_two_starting_from_r²SCAN's_orbitals": {"the start in PBEsol": 366, "r²SCAN": 504, "LAK": 604, "HSE06": 3222}, "run_times": ["r²SCAN ground state, with core levels and field gradients, in VASP, 2 runs (168 to 169 atoms): 440 to 584 s each on 16 vCPUs (AMD EPYC).", "single points with a core hole in r²SCAN, then LAK, then HSE06, in VASP, 2 runs (169 atoms): 4,469 to 4,926 s each on 16 vCPUs (AMD EPYC).", "LAK ground state, with core levels and field gradients, in VASP (169 atoms): 711 s on 16 vCPUs (AMD EPYC).", "HSE06 ground state, with core levels and field gradients, in VASP (169 atoms): 2,528 s on 16 vCPUs (AMD EPYC)."]}